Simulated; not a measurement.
{"material": "Al₀.₈₁₂₅Ga₀.₁₈₇₅P₀.₆₈₇₅Sb₀.₃₁₂₅/Zn₀.₅₆₂₅Cd₀.₄₃₇₅S on Ge(110)", "family": "junctions between semiconductors of different families", "design": {"substrate": "Ge", "face": "110", "first": "Al0.8125Ga0.1875P0.6875Sb0.3125", "second": "Zn0.5625Cd0.4375S"}, "junction": "Al₀.₈₁₂₅Ga₀.₁₈₇₅P₀.₆₈₇₅Sb₀.₃₁₂₅/Zn₀.₅₆₂₅Cd₀.₄₃₇₅S on Ge(110)", "substrate": "Ge", "face": "110", "method": "VASP. Each layer is strained to the substrate's lattice and relaxed in r²SCAN+rVV10. Its band edges are HSE06's, plus the shift that spin–orbit coupling gives the valence edge in r²SCAN. A superlattice of the two, relaxed in r²SCAN, lines them up. An alloy's conduction edge is the centre of its lowest unfolded valley. Its valence edge comes from the centre of its cell's three top levels, split again by the standard three-band formula, with its parents' calculated splitting under this strain and the cell's own strength of spin–orbit coupling.", "check_against_measurements": {"summary": "Against 14 measured junctions between families, the barrier for holes missed by 0.38 eV on average and by up to 0.75. Ten have germanium or its tin alloy as one side, six of them from one laboratory, and all ten steps came out too large in size. Only two join a III–V to a II–VI, and both came out about 0.2 eV too small. The other two, with silicon and copper chloride, came out 0.6 eV too small, and silicon-rich layers were left out of these rules after that was seen. Ten were measured on (001), where the offset depends on the interface's make-up, and all were calculated on (110). Barriers for electrons missed by 0.34 on average, their changes were no better than predicting none, and the gaps weren't scored.", "properties": {"barrier for holes": {"bar": "missed, with values 0.38 eV off on average against a bar of 0.34, though its error in a change is 0.17 where predicting no change has 0.49", "least_change_taken_as_resolved": "0.65 eV"}}, "failed": {"barrier for electrons": "an error in a change of 0.34 eV, against a bar of 0.17 and 0.33 for predicting no change"}}, "limits": "The atoms are at rest and the interfaces abrupt. Each layer is taken as coherent and uniform, whether or not it could be grown so. This method's gaps are mostly too small, by up to about 0.3 eV in cubic III–V compounds, 0.5 in cubic II–VI ones and 0.9 in ZnO, so it can close a narrow gap that is really open. Real interfaces between families mix and dope each other, which is left out. Against the centre of the top levels in cells of 256 atoms, in r²SCAN without spin–orbit coupling, an alloy's valence edge was mostly within 0.04 eV, but up to 0.12 too low in alloys of very unlike anions, whose highest, partly localised level lay up to 0.18 above it. The small cell also mixes the valleys, so the conduction edge can lie 0.3 eV above the cell's lowest level, and is then uncertain by about 0.1.", "definition": "A barrier is the step in energy that a carrier meets in passing from the first layer into the second, as the mean of the superlattice's two interfaces. For electrons it is the second layer's conduction edge less the first's, and for holes the first layer's valence edge less the second's.", "barriers_eV": {"HSE06": {"electrons": -0.378, "holes": 1.386}, "HSE06 with spin–orbit coupling": {"electrons": -0.378, "holes": 1.488}}, "alignment_as_calculated": "of type II, with electrons in the second layer and holes in the first, whose edges lie 1.07 eV apart, though its smaller barrier is near enough to zero for the method's error to change the type", "first_layer": {"material": "Al0.8125Ga0.1875P0.6875Sb0.3125", "cell": "one special quasirandom structure of 32 atoms", "unstrained_a_by_Vegards_law_A": 5.676, "mean_strain_in_plane_percent": -0.46, "strain_along_growth_axis_percent": 0.21, "mean_tensile_stress_in_plane_GPa": -0.5, "mean_bond_lengths_A": {"Al–P": 2.393, "Al–Sb": 2.6, "Ga–P": 2.392, "Ga–Sb": 2.586}, "band_gap_eV": {"HSE06": 1.555, "HSE06 with spin–orbit coupling": 1.448}, "HSE06_valleys_above_conduction_edge_eV": {"X": [0.05, 0.05, 0.0], "Δ": [0.15, 0.15, 0.09], "L": [0.79, 0.77, 0.72, 0.7], "Γ": [1.06]}, "splitting_of_top_two_valence_bands_from_its_parents_under_this_strain_eV": 0.039, "small_cells_own_highest_level_above_the_valence_edge_eV": 0.105, "structure_before_relaxing": {"cell_A": [[7.99, 0.0, 0.0], [0.0, 11.3, 0.0], [0.0, 0.0, 8.049]], "symbols": ["Al", "P", "Al", "P", "Al", "P", "Al", "P", "Al", "Sb", "Al", "Sb", "Al", "P", "Al", "P", "Al", "Sb", "Al", "P", "Ga", "P", "Ga", "P", "Al", "P", "Al", "Sb", "Al", "P", "Ga", "Sb"], "positions_A": [[0.0, 0.0, 1.006], [0.0, 1.412, 3.018], [1.998, 2.825, 3.018], [1.998, 4.238, 1.006], [0.0, 0.0, 5.031], [0.0, 1.412, 7.043], [1.998, 2.825, 7.043], [1.998, 4.238, 5.031], [0.0, 5.65, 1.006], [0.0, 7.062, 3.018], [1.998, 8.475, 3.018], [1.998, 9.888, 1.006], [0.0, 5.65, 5.031], [0.0, 7.062, 7.043], [1.998, 8.475, 7.043], [1.998, 9.888, 5.031], [3.995, 0.0, 1.006], [3.995, 1.412, 3.018], [5.993, 2.825, 3.018], [5.993, 4.238, 1.006], [3.995, 0.0, 5.031], [3.995, 1.412, 7.043], [5.993, 2.825, 7.043], [5.993, 4.238, 5.031], [3.995, 5.65, 1.006], [3.995, 7.062, 3.018], [5.993, 8.475, 3.018], [5.993, 9.888, 1.006], [3.995, 5.65, 5.031], [3.995, 7.062, 7.043], [5.993, 8.475, 7.043], [5.993, 9.888, 5.031]]}, "structure_after_relaxing": {"cell_A": [[7.99, 0.0, 0.0], [0.0, 11.3, 0.0], [0.0, 0.0, 8.044]], "symbols": ["Al", "P", "Al", "P", "Al", "P", "Al", "P", "Al", "Sb", "Al", "Sb", "Al", "P", "Al", "P", "Al", "Sb", "Al", "P", "Ga", "P", "Ga", "P", "Al", "P", "Al", "Sb", "Al", "P", "Ga", "Sb"], "positions_A": [[0.01, 0.267, 1.014], [0.031, 1.541, 3.054], [1.881, 3.014, 3.02], [2.001, 4.229, 0.957], [0.138, 0.132, 5.042], [0.02, 1.526, 7.019], [2.003, 2.875, 7.032], [2.001, 4.236, 5.074], [0.02, 5.527, 0.845], [0.017, 6.962, 3.03], [2.14, 8.486, 3.178], [1.984, 9.875, 0.972], [0.001, 5.501, 5.176], [0.032, 6.943, 7.012], [1.989, 8.324, 6.916], [1.993, 9.892, 5.098], [3.99, 0.167, 0.809], [3.989, 1.501, 3.042], [6.13, 2.984, 3.039], [5.993, 4.235, 0.959], [3.876, 0.027, 5.189], [3.969, 1.551, 6.988], [5.981, 2.848, 7.009], [5.994, 4.241, 5.071], [3.972, 5.601, 0.987], [3.933, 6.909, 3.042], [5.803, 8.327, 3.014], [6.005, 9.879, 0.957], [3.994, 5.576, 5.049], [3.977, 6.938, 7.019], [6.014, 8.208, 7.028], [6.003, 9.881, 5.067]]}}, "second_layer": {"material": "Zn0.5625Cd0.4375S", "cell": "one special quasirandom structure of 32 atoms", "unstrained_a_by_Vegards_law_A": 5.586, "mean_strain_in_plane_percent": 1.15, "strain_along_growth_axis_percent": -1.28, "mean_tensile_stress_in_plane_GPa": 1.3, "mean_bond_lengths_A": {"Cd–S": 2.531, "Zn–S": 2.353}, "band_gap_eV": {"HSE06": 2.563, "HSE06 with spin–orbit coupling": 2.558}, "HSE06_valleys_above_conduction_edge_eV": {"Γ": [0.0], "L": [1.53, 1.53, 1.67, 1.68], "X": [1.76, 1.76, 1.7], "Δ": [1.89, 1.9, 1.85]}, "splitting_of_top_two_valence_bands_from_its_parents_under_this_strain_eV": 0.088, "small_cells_own_highest_level_above_the_valence_edge_eV": 0.026, "structure_before_relaxing": {"cell_A": [[7.99, 0.0, 0.0], [0.0, 11.3, 0.0], [0.0, 0.0, 7.846]], "symbols": ["Zn", "S", "Zn", "S", "Zn", "S", "Cd", "S", "Zn", "S", "Zn", "S", "Zn", "S", "Zn", "S", "Zn", "S", "Cd", "S", "Cd", "S", "Cd", "S", "Cd", "S", "Zn", "S", "Cd", "S", "Cd", "S"], "positions_A": [[0.0, 0.0, 0.981], [0.0, 1.412, 2.942], [1.998, 2.825, 2.942], [1.998, 4.238, 0.981], [0.0, 0.0, 4.904], [0.0, 1.412, 6.865], [1.998, 2.825, 6.865], [1.998, 4.238, 4.904], [0.0, 5.65, 0.981], [0.0, 7.062, 2.942], [1.998, 8.475, 2.942], [1.998, 9.888, 0.981], [0.0, 5.65, 4.904], [0.0, 7.062, 6.865], [1.998, 8.475, 6.865], [1.998, 9.888, 4.904], [3.995, 0.0, 0.981], [3.995, 1.412, 2.942], [5.993, 2.825, 2.942], [5.993, 4.238, 0.981], [3.995, 0.0, 4.904], [3.995, 1.412, 6.865], [5.993, 2.825, 6.865], [5.993, 4.238, 4.904], [3.995, 5.65, 0.981], [3.995, 7.062, 2.942], [5.993, 8.475, 2.942], [5.993, 9.888, 0.981], [3.995, 5.65, 4.904], [3.995, 7.062, 6.865], [5.993, 8.475, 6.865], [5.993, 9.888, 4.904]]}, "structure_after_relaxing": {"cell_A": [[7.99, 0.0, 0.0], [0.0, 11.3, 0.0], [0.0, 0.0, 7.798]], "symbols": ["Zn", "S", "Zn", "S", "Zn", "S", "Cd", "S", "Zn", "S", "Zn", "S", "Zn", "S", "Zn", "S", "Zn", "S", "Cd", "S", "Cd", "S", "Cd", "S", "Cd", "S", "Zn", "S", "Cd", "S", "Cd", "S"], "positions_A": [[0.034, -0.083, 1.009], [0.123, 1.282, 2.928], [1.927, 2.78, 2.903], [1.864, 4.249, 1.09], [0.039, -0.088, 4.84], [0.008, 1.155, 6.82], [1.945, 2.782, 6.83], [1.877, 4.229, 4.749], [0.033, 5.71, 1.011], [0.011, 7.116, 2.906], [1.946, 8.502, 2.899], [1.981, 9.874, 0.978], [0.038, 5.712, 4.83], [0.135, 6.983, 6.832], [1.935, 8.494, 6.852], [1.865, 9.765, 4.876], [3.952, -0.063, 1.017], [3.864, 1.446, 2.821], [6.046, 2.758, 2.913], [6.107, 4.387, 0.98], [3.951, -0.101, 4.831], [4.002, 1.308, 6.928], [6.061, 2.777, 6.837], [6.108, 4.369, 4.871], [3.945, 5.692, 1.026], [4.006, 7.356, 2.924], [6.065, 8.51, 2.899], [5.998, 10.004, 1.097], [3.951, 5.695, 4.825], [3.877, 7.221, 6.827], [6.069, 8.484, 6.862], [6.118, 9.892, 4.764]]}}, "superlattice_before_relaxing": {"cell_A": [[7.99, 0.0, 0.0], [0.0, 11.3, 0.0], [0.0, 0.0, 31.685]], "symbols": ["Al", "P", "Al", "P", "Al", "P", "Al", "P", "Al", "Sb", "Al", "Sb", "Al", "P", "Al", "P", "Al", "Sb", "Al", "P", "Ga", "P", "Ga", "P", "Al", "P", "Al", "Sb", "Al", "P", "Ga", "Sb", "Al", "P", "Al", "P", "Al", "P", "Al", "P", "Al", "Sb", "Al", "Sb", "Al", "P", "Al", "P", "Al", "Sb", "Al", "P", "Ga", "P", "Ga", "P", "Al", "P", "Al", "Sb", "Al", "P", "Ga", "Sb", "Zn", "S", "Zn", "S", "Zn", "S", "Cd", "S", "Zn", "S", "Zn", "S", "Zn", "S", "Zn", "S", "Zn", "S", "Cd", "S", "Cd", "S", "Cd", "S", "Cd", "S", "Zn", "S", "Cd", "S", "Cd", "S", "Zn", "S", "Zn", "S", "Zn", "S", "Cd", "S", "Zn", "S", "Zn", "S", "Zn", "S", "Zn", "S", "Zn", "S", "Cd", "S", "Cd", "S", "Cd", "S", "Cd", "S", "Zn", "S", "Cd", "S", "Cd", "S"], "positions_A": [[0.01, 0.267, 1.014], [0.031, 1.541, 3.054], [1.881, 3.014, 3.02], [2.001, 4.229, 0.957], [0.138, 0.132, 5.042], [0.02, 1.526, 7.019], [2.003, 2.875, 7.032], [2.001, 4.236, 5.074], [0.02, 5.527, 0.845], [0.017, 6.962, 3.03], [2.14, 8.486, 3.178], [1.984, 9.875, 0.972], [0.001, 5.501, 5.176], [0.032, 6.943, 7.012], [1.989, 8.324, 6.916], [1.993, 9.892, 5.098], [3.99, 0.167, 0.809], [3.989, 1.501, 3.042], [6.13, 2.984, 3.039], [5.993, 4.235, 0.959], [3.876, 0.027, 5.189], [3.969, 1.551, 6.988], [5.981, 2.848, 7.009], [5.994, 4.241, 5.071], [3.972, 5.601, 0.987], [3.933, 6.909, 3.042], [5.803, 8.327, 3.014], [6.005, 9.879, 0.957], [3.994, 5.576, 5.049], [3.977, 6.938, 7.019], [6.014, 8.208, 7.028], [6.003, 9.881, 5.067], [0.01, 0.267, 9.059], [0.031, 1.541, 11.099], [1.881, 3.014, 11.065], [2.001, 4.229, 9.001], [0.138, 0.132, 13.086], [0.02, 1.526, 15.063], [2.003, 2.875, 15.076], [2.001, 4.236, 13.118], [0.02, 5.527, 8.889], [0.017, 6.962, 11.074], [2.14, 8.486, 11.222], [1.984, 9.875, 9.016], [0.001, 5.501, 13.221], [0.032, 6.943, 15.056], [1.989, 8.324, 14.96], [1.993, 9.892, 13.143], [3.99, 0.167, 8.854], [3.989, 1.501, 11.086], [6.13, 2.984, 11.083], [5.993, 4.235, 9.004], [3.876, 0.027, 13.233], [3.969, 1.551, 15.033], [5.981, 2.848, 15.053], [5.994, 4.241, 13.115], [3.972, 5.601, 9.031], [3.933, 6.909, 11.086], [5.803, 8.327, 11.059], [6.005, 9.879, 9.001], [3.994, 5.576, 13.093], [3.977, 6.938, 15.063], [6.014, 8.208, 15.073], [6.003, 9.881, 13.111], [0.034, 11.217, 17.098], [0.123, 1.282, 19.016], [1.927, 2.78, 18.991], [1.864, 4.249, 17.178], [0.039, 11.212, 20.929], [0.008, 1.155, 22.908], [1.945, 2.782, 22.919], [1.877, 4.229, 20.837], [0.033, 5.71, 17.099], [0.011, 7.116, 18.995], [1.946, 8.502, 18.988], [1.981, 9.874, 17.066], [0.038, 5.712, 20.918], [0.135, 6.983, 22.92], [1.935, 8.494, 22.94], [1.865, 9.765, 20.965], [3.952, 11.237, 17.106], [3.864, 1.446, 18.909], [6.046, 2.758, 19.002], [6.107, 4.387, 17.068], [3.951, 11.199, 20.92], [4.002, 1.308, 23.017], [6.061, 2.777, 22.926], [6.108, 4.369, 20.96], [3.945, 5.692, 17.115], [4.006, 7.356, 19.012], [6.065, 8.51, 18.987], [5.998, 10.004, 17.185], [3.951, 5.695, 20.914], [3.877, 7.221, 22.915], [6.069, 8.484, 22.951], [6.118, 9.892, 20.853], [0.034, 11.217, 24.896], [0.123, 1.282, 26.815], [1.927, 2.78, 26.79], [1.864, 4.249, 24.977], [0.039, 11.212, 28.727], [0.008, 1.155, 30.707], [1.945, 2.782, 30.717], [1.877, 4.229, 28.636], [0.033, 5.71, 24.897], [0.011, 7.116, 26.793], [1.946, 8.502, 26.786], [1.981, 9.874, 24.865], [0.038, 5.712, 28.717], [0.135, 6.983, 30.719], [1.935, 8.494, 30.739], [1.865, 9.765, 28.763], [3.952, 11.237, 24.904], [3.864, 1.446, 26.708], [6.046, 2.758, 26.8], [6.107, 4.387, 24.867], [3.951, 11.199, 28.718], [4.002, 1.308, 30.815], [6.061, 2.777, 30.724], [6.108, 4.369, 28.758], [3.945, 5.692, 24.913], [4.006, 7.356, 26.81], [6.065, 8.51, 26.786], [5.998, 10.004, 24.984], [3.951, 5.695, 28.712], [3.877, 7.221, 30.714], [6.069, 8.484, 30.749], [6.118, 9.892, 28.651]]}, "superlattice_after_relaxing": {"cell_A": [[7.99, 0.0, 0.0], [0.0, 11.3, 0.0], [0.0, 0.0, 31.685]], "symbols": ["Al", "P", "Al", "P", "Al", "P", "Al", "P", "Al", "Sb", "Al", "Sb", "Al", "P", "Al", "P", "Al", "Sb", "Al", "P", "Ga", "P", "Ga", "P", "Al", "P", "Al", "Sb", "Al", "P", "Ga", "Sb", "Al", "P", "Al", "P", "Al", "P", "Al", "P", "Al", "Sb", "Al", "Sb", "Al", "P", "Al", "P", "Al", "Sb", "Al", "P", "Ga", "P", "Ga", "P", "Al", "P", "Al", "Sb", "Al", "P", "Ga", "Sb", "Zn", "S", "Zn", "S", "Zn", "S", "Cd", "S", "Zn", "S", "Zn", "S", "Zn", "S", "Zn", "S", "Zn", "S", "Cd", "S", "Cd", "S", "Cd", "S", "Cd", "S", "Zn", "S", "Cd", "S", "Cd", "S", "Zn", "S", "Zn", "S", "Zn", "S", "Cd", "S", "Zn", "S", "Zn", "S", "Zn", "S", "Zn", "S", "Zn", "S", "Cd", "S", "Cd", "S", "Cd", "S", "Cd", "S", "Zn", "S", "Cd", "S", "Cd", "S"], "positions_A": [[0.028, 0.284, 1.133], [0.031, 1.664, 3.111], [1.873, 3.142, 3.151], [1.983, 4.39, 1.15], [0.136, 0.269, 5.103], [0.022, 1.659, 7.076], [2.001, 3.008, 7.122], [1.998, 4.378, 5.18], [0.028, 5.66, 0.94], [0.022, 7.151, 3.087], [2.149, 8.656, 3.259], [1.984, 9.907, 0.979], [-0.002, 5.649, 5.226], [0.031, 7.089, 7.072], [1.989, 8.471, 6.99], [1.996, 10.048, 5.178], [3.955, 0.236, 0.836], [3.976, 1.628, 3.056], [6.126, 3.109, 3.164], [5.996, 4.457, 1.199], [3.879, 0.178, 5.237], [3.97, 1.683, 7.056], [5.984, 2.979, 7.096], [5.994, 4.373, 5.173], [3.949, 5.714, 1.183], [3.927, 7.074, 3.165], [5.793, 8.485, 3.081], [5.989, 10.008, 1.006], [3.996, 5.713, 5.139], [3.978, 7.091, 7.084], [6.015, 8.36, 7.111], [6.002, 10.026, 5.143], [0.015, 0.399, 9.103], [0.037, 1.705, 11.109], [1.885, 3.176, 11.141], [2.004, 4.375, 9.073], [0.153, 0.262, 13.039], [0.034, 1.487, 15.062], [1.99, 2.853, 15.099], [2.005, 4.355, 13.235], [0.024, 5.672, 8.952], [0.024, 7.063, 11.171], [2.145, 8.591, 11.309], [1.986, 10.002, 9.108], [0.011, 5.658, 13.367], [0.05, 7.133, 15.207], [1.984, 8.548, 15.08], [1.988, 10.034, 13.204], [3.992, 0.298, 8.928], [3.991, 1.66, 11.15], [6.136, 3.144, 11.13], [5.996, 4.384, 9.062], [3.869, 0.165, 13.283], [3.971, 1.525, 15.19], [6.002, 2.787, 14.968], [6.005, 4.366, 13.182], [3.974, 5.74, 9.068], [3.936, 7.023, 11.109], [5.81, 8.431, 11.162], [6.009, 10.009, 9.108], [3.996, 5.727, 13.122], [3.974, 7.229, 14.95], [6.037, 8.412, 15.169], [6.014, 10.041, 13.18], [0.011, 11.253, 16.878], [0.114, 1.139, 18.942], [1.928, 2.622, 18.893], [1.88, 4.102, 17.041], [0.034, 11.071, 20.854], [0.003, 1.01, 22.849], [1.943, 2.645, 22.819], [1.874, 4.089, 20.729], [0.024, 5.628, 16.991], [0.007, 6.966, 18.95], [1.949, 8.356, 18.904], [2.003, 9.835, 17.004], [0.034, 5.571, 20.854], [0.129, 6.827, 22.857], [1.933, 8.338, 22.865], [1.861, 9.612, 20.887], [4.006, 11.259, 16.942], [3.874, 1.31, 18.878], [6.046, 2.628, 18.882], [6.108, 4.19, 16.879], [3.946, 11.046, 20.863], [3.997, 1.169, 22.95], [6.056, 2.645, 22.837], [6.104, 4.227, 20.855], [3.968, 5.627, 16.875], [4.005, 7.194, 18.894], [6.064, 8.373, 18.893], [6.009, 9.857, 17.057], [3.946, 5.564, 20.824], [3.871, 7.052, 22.862], [6.061, 8.326, 22.855], [6.115, 9.745, 20.762], [0.03, 11.072, 24.852], [0.124, 1.111, 26.801], [1.928, 2.61, 26.721], [1.864, 4.088, 24.905], [0.041, 11.078, 28.765], [-0.004, 1.242, 30.702], [1.94, 2.921, 30.809], [1.878, 4.085, 28.537], [0.029, 5.545, 24.826], [0.007, 6.983, 26.7], [1.947, 8.37, 26.72], [1.979, 9.722, 24.791], [0.03, 5.513, 28.547], [0.121, 6.742, 30.582], [1.934, 8.267, 30.688], [1.868, 9.593, 28.727], [3.949, 11.087, 24.827], [3.858, 1.271, 26.642], [6.038, 2.579, 26.755], [6.1, 4.222, 24.817], [3.947, 11.043, 28.672], [3.997, 1.421, 30.595], [6.046, 2.931, 30.898], [6.106, 4.209, 28.693], [3.941, 5.551, 24.894], [4.004, 7.206, 26.822], [6.063, 8.379, 26.697], [5.992, 9.851, 24.888], [3.952, 5.52, 28.715], [3.885, 6.894, 30.877], [6.065, 8.282, 30.633], [6.121, 9.751, 28.567]]}, "run_times": ["r²SCAN+rVV10 relaxation of a strained layer in VASP, 2 runs (32 atoms): 1,221 to 1,930 s each on 16 vCPUs (AMD EPYC, Intel Xeon).", "r²SCAN and HSE06 levels of a strained layer in VASP, 2 runs (32 atoms): 945 to 1,201 s each on 16 vCPUs (AMD EPYC, Intel Xeon).", "r²SCAN levels of a strained layer, without and with spin–orbit coupling, in VASP, 2 runs (32 atoms): 498 to 815 s each on 16 vCPUs (AMD EPYC, Intel Xeon).", "r²SCAN relaxation of the superlattice in VASP (128 atoms): 2,152 s on 60 vCPUs (Intel Xeon)."]}